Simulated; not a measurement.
{"formula": "BiSbO4", "space_group": "C2/c", "property": "the electronic and static permittivities, Born charges and optical vibrations at Γ", "method": {"name": "the dielectric response, starting from the crystal as relaxed in HSEsol", "program": "our DFT code", "run_in": "HSEsol", "as_run": ["Our DFT code calculated the response to a field and the vibrations at Γ by perturbation theory in HSEsol, for the relaxed crystal. The force constants come from a coarser k-mesh than usual, and are corrected by the change that r²SCAN shows between the two."], "by_quantity": ["birefringence: HSEsol, of the electrons alone, at long wavelengths; in size", "refractive index: HSEsol, of the electrons alone, at long wavelengths"], "in_general": "Perturbation theory gives the electronic permittivity and, except in most magnets, the Born charges. Where it can't take the ground state's functional, another stands in. Harmonic vibrations give the ions' part. Against measurements, r²SCAN's electronic permittivity was typically 5% off (HSE06's 2%), at worst 31% high or 66% low, and the top frequency 3%. Across 120 crystals, r²SCAN's static permittivity was typically 4% off below 20, and 21% above. Our DFT code gives the electrons' response and force constants. A repeat uses VASP. Our own scripts take slopes where runs give only forces or Berry phases, impose symmetry and sum rules, find the modes, and apply Gonze and Lee's formulas."}, "notes": ["Our DFT code calculated the response to a field and the vibrations at Γ by perturbation theory in HSEsol, for the relaxed crystal. The force constants come from a coarser k-mesh than usual, and are corrected by the change that r²SCAN shows between the two."], "structure": {"cell": {"a": 11.939, "b": 4.87, "c": 5.449, "beta": 105.01}, "sites": [["Bi", "4e", 0, 0.2383, 0.25], ["Sb", "4c", 0.25, 0.25, 0], ["O", "8f", 0.0964, 0.0907, 0.9623], ["O", "8f", 0.1879, 0.4603, 0.683]], "relaxed_in": "HSEsol", "starting_structure": "a measured one from the Crystallography Open Database"}, "values": {"electronic_permittivity": 4.69, "static_permittivity": 19.2, "refractive_index": 2.165, "birefringence": 0.1, "lowest_optical_vibration_at_Γ_in_cm⁻¹": 62, "highest_vibration_at_Γ_without_the_longitudinal_shift_in_cm⁻¹": 813, "highest_vibration_at_Γ_with_the_longitudinal_shift_in_cm⁻¹": 813}, "notes_on_the_results": {"notes": ["Electronic permittivity ε∞, with the ions held: 4.50 along b, and from 4.62 to 4.94 in the plane of a and c, with a mean of 4.69. Well below the gap and above the vibrations, the mean gives a refractive index of 2.165, and the birefringence is 0.100.", "Born charges in e, as means over directions: Bi +4.43 (principal values +4.10, +4.21 and +4.97), Sb +5.33 (principal values +4.67, +5.55 and +5.79), O1 −2.50 (principal values −3.39, −2.83 and −1.28), O2 −2.38 (principal values −3.15, −2.24 and −1.75).", "Static permittivity, with the ions free and the cell held: 14.2 along b, and from 18.7 to 24.7 in the plane of a and c, with a mean of 19.2. Of the 14.5 that the ions add to the mean, 3.59 comes from the vibration at 160 cm⁻¹ (kinetic energy 42% O, 37% Bi and 21% Sb), 2.37 from that at 80 cm⁻¹ (44% Bi, 39% Sb and 17% O) and 2.15 from that at 265 cm⁻¹ (78% O and 22% Sb). The polar vibrations' mean frequency, weighted by what each adds and taken over inverse squares, is 151 cm⁻¹.", "Optical vibrations at Γ, without the longitudinal shift, run from 62 to 813 cm⁻¹, and number 33. The lowest one's kinetic energy is 99% Bi, and the highest one's 100% O. With the field that a long polar wave brings, the polar vibrations reach 787 cm⁻¹ at most, so the highest frequency is still the 813 of one that isn't polar."]}, "run_times": {"this_calculation": ["Our DFT code, HSEsol DFPT Γ-point phonons with their ground state (12 atoms, 30 k-points): 8.9 min on 16 vCPUs (Intel Xeon).", "Our DFT code, r²SCAN DFPT Γ-point phonons with their ground state, 2 runs (12 atoms): 8 s (30 k-points) and 11 s (60 k-points) on 16 vCPUs (AMD EPYC).", "Our DFT code, HSEsol single point (12 atoms, 16 k-points): 11 s on 16 vCPUs (AMD EPYC).", "Our DFT code, HSEsol DFPT permittivity and Born charges with their ground state, 2 runs (12 atoms): 2.9 min (16 k-points) and 5.1 min (64 k-points) on 16 vCPUs.", "Together these used 4.6 vCPU-hours."]}}